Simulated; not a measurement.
{"formula": "Ba2TiTaO6", "space_group": "Immm", "property": "a calculation that gave no result", "of": {"calculation": "magnetocrystalline anisotropy", "settings": {"functional": "r2SCAN", "self-consistent": false}}, "method": {"name": "magnetocrystalline anisotropy, for the crystal as relaxed in r²SCAN+U (U = 1.4 eV on Ti)", "program": "dft"}, "notes": ["The remaining notes are on the crystal's structure and ground state.", "r²SCAN+U can choose the wrong magnetic order, or give one to a crystal that really has none.", "A U can give moments to a compound with one d electron that really has none, as it does the metal SrVO₃, and VO₂, whose ions really pair.", "With a U, an order of the d orbitals can distort a crystal far more than it really does."], "caution": "The crystal's structure or ground state is in some doubt; see the notes after the results.", "structure": {"cell": {"a": 5.701, "b": 5.788, "c": 8.22}, "sites": [["Ba", "4i", 0, 0, 0.2483], ["Ti", "2b", 0, 0.5, 0.5], ["Ta", "2d", 0.5, 0, 0.5], ["O", "4j", 0.5, 0, 0.2569], ["O", "8n", 0.2481, 0.255, 0]], "relaxed_in": "r²SCAN+U (U = 1.4 eV on Ti)", "starting_structure": "a calculated one from the Open Quantum Materials Database"}, "ground_state": {"method": "r²SCAN+U", "program": "dft", "energy_above_hull_meV_per_atom": 0, "magnetic_order": "antiferromagnetic"}, "notes_on_the_results": {"notes": ["The anisotropy is not settled, since r²SCAN loses the gap that the crystal has in its ground state; and since the spins' response to spin–orbit coupling could not be solved in second variation. The finest k-mesh has 168 points, with a smearing of 0.1 eV.", "The remaining notes are on the crystal's structure and ground state.", "The crystal's relaxation began in space group Fm-3m with 10 atoms in the primitive cell, and didn't keep that symmetry.", "Against the structure on which the magnetic orders were first compared, the lowest one's relaxation strains the crystal by up to 1.1%."]}, "run_times": {"this_calculation": ["r²SCAN single point with force-theorem magnetic anisotropy, stopped by an error (20 atoms, 60 k-points, spin-polarised): 2.6 min on 16 vCPUs (AMD EPYC).", "r²SCAN single point, 4 runs (20 atoms, spin-polarised): from 69 s to 4.9 min (both of those: 168 k-points) on 16 vCPUs (AMD EPYC), summing to 12 min.", "pymatgen, Ewald sums of magnetic dipoles: 2 s on 4 vCPUs (AMD EPYC).", "Together these used 3.9 vCPU-hours."]}}